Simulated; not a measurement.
{"formula": "HfVO4", "space_group": "C2/m", "property": "electronic permittivity and Born charges", "method": {"name": "HSE06 perturbation theory, with the ions held, on the structure from r²SCAN+U (U = 1 eV on V), in its magnetic order", "program": "dft", "known_error": "In our tests of HSE06 on 15 magnetic insulators, beside four in which it gave no value or didn't finish, the electronic permittivity was typically 6% from the measured one, and no crystal's mean error was much over 10%, except in two compounds of Eu, whose values were 20 and 51% too high."}, "notes": ["The indices and the reflectance, at normal incidence, hold well below the gap and above the vibrations, and the polarisability is by Clausius and Mossotti's relation. A single permittivity is a mean over directions, and the single index and the reflectance follow from the mean electronic permittivity. The principal indices are listed lowest first, and the birefringence is their spread.", "Tensors have x along a and y in the plane of a and b, and a Born tensor is that of the atom at its site's listed position, with a row for each direction of the field. An element's sites are numbered in the structure's order.", "The structure's stability wasn't tested in HSE06.", "The values leave out spin–orbit coupling.", "The remaining notes are on the crystal's structure and ground state.", "r²SCAN+U can choose the wrong magnetic order, or give one to a crystal that really has none.", "A U can give moments to a compound with one d electron that really has none, as it does the metal SrVO₃, and VO₂, whose ions really pair."], "caution": "Some of these results are doubtful; see the notes after them.", "values": {"electronic_permittivity": 4.18, "refractive_index": 2.04, "principal_refractive_indices": [1.996, 2.039, 2.096], "birefringence": 0.1, "reflectance_below_the_gap": 0.118, "electronic_polarisability_Å3_per_formula_unit": 9.57, "electronic_permittivity_tensor": [[3.99, 0, 0], [0, 4.16, 0], [0, 0, 4.39]], "born_charges_e": [{"site": "Hf", "mean": 5.29, "tensor": [[5.02, 0, 0.46], [0, 5.09, 0], [-0.07, 0, 5.77]]}, {"site": "V", "mean": 4.6, "tensor": [[4.3, 0, -0.39], [0, 4.35, 0], [-0.05, 0, 5.16]]}, {"site": "O1", "mean": -2.58, "tensor": [[-4.21, 0, -0.2], [0, -0.88, 0], [0.08, 0, -2.64]]}, {"site": "O2", "mean": -2.35, "tensor": [[-0.95, 0, -0.09], [0, -0.91, 0], [-0.21, 0, -5.19]]}, {"site": "O3", "mean": -2.47, "tensor": [[-1.73, 0, 0.17], [0, -3.79, 0], [0.11, 0, -1.89]]}, {"site": "O4", "mean": -2.49, "tensor": [[-2.42, 0, 0.06], [0, -3.86, 0], [0.14, 0, -1.19]]}]}, "structure": {"cell": {"a": 12.716, "b": 3.86, "c": 6.651, "beta": 107.37}, "sites": [["Hf", "4i", 0.105, 0, 0.2097], ["V", "4i", 0.1952, 0, 0.7931], ["O", "4i", 0.0605, 0, 0.8788], ["O", "4i", 0.1287, 0, 0.5346], ["O", "4i", 0.265, 0, 0.1409], ["O", "4i", 0.3465, 0, 0.7681]], "relaxed_in": "r²SCAN+U (U = 1 eV on V)", "starting_structure": "a calculated one from the Alexandria database"}, "ground_state": {"method": "r²SCAN+U", "program": "dft", "energy_above_hull_meV_per_atom": 48, "magnetic_order": "ferromagnetic", "kind_of_order_is_decided_in_this_method": false}, "notes_on_the_results": {"notes": ["Where the gap without exact exchange is narrow or closed, as it is here, HSE06's electronic permittivity can be far off.", "The remaining notes are on the crystal's structure and ground state.", "The magnetic order is undecided, since the lowest states are too close to rank with confidence.", "The gap depends on the order: in r²SCAN+U and on the same k-points, another state, with opposed spins and no net moment, has a gap that is 0.19 eV wider."]}, "run_times": {"this_property": ["HSE06 single point (12 atoms, 72 k-points, spin-polarised): 3.0 min on 16 vCPUs (AMD EPYC).", "HSE06 DFPT permittivity and Born charges with their ground state (12 atoms, 72 k-points, spin-polarised): 21 min on 32 vCPUs (AMD EPYC).", "Together these used 12 vCPU-hours."]}}